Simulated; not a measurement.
{"formula": "Sc5Ni2Ag", "space_group": "I4/mcm", "property": "Bader charges", "method": {"name": "r²SCAN, with Bader's analysis of the density", "program": "our DFT code", "known_error": "In our tests on over 100 crystals, our DFT code's and VASP's mean charges of an element differed by 0.01 e in the median, and by about 0.3 e at most, in perchlorates, where our DFT code's match a calculation with all the electrons."}, "notes": ["A Bader charge is not an oxidation state: in a salt it's usually smaller, and in an alloy it also counts how the atoms share the space.", "Our own script averages the atoms' charges, and gives any maximum of the density on a bond between two like atoms of a non-metal or metalloid to those atoms.", "Electrons between the atoms, as in an electride, count as an atom's unless the density has a maximum there."], "caution": "The crystal's structure or ground state is in some doubt; see the notes after the results.", "structure": {"cell": {"a": 7.196, "c": 11.977}, "sites": [["Sc", "4c", 0, 0, 0], ["Sc", "16l", 0.1592, 0.6592, 0.1367], ["Ni", "8h", 0.3697, 0.8697, 0], ["Ag", "4a", 0, 0, 0.25]], "relaxed_in": "r²SCAN", "starting_structure": "a calculated one from the Alexandria database"}, "values": {"mean_charges_e": {"Sc": 1.33, "Ni": -2.19, "Ag": -2.2}, "mean_basin_volumes_Å3": {"Sc": 13.6, "Ni": 25.9, "Ag": 34.6}, "electrons_outside_the_atoms_per_formula_unit": 0.08}, "ground_state": {"method": "r²SCAN", "program": "our DFT code", "energy_above_hull_meV_per_atom": 28, "magnetic_order": "ferromagnetic", "kind_of_order_is_decided_in_this_method": false}, "notes_on_the_results": {"notes": ["The density has maxima away from the nuclei, whose 0.08 electrons per formula unit belong to no atom.", "The remaining notes are on the crystal's structure and ground state.", "The magnetic order is undecided, since a rougher run with opposed spins, which are slight within the atomic spheres, ended near or below parallel spins and wasn't followed up. DFT often gives a metal weak moments that the real one lacks, so this one's may not be real."]}, "run_times": {"this_property": ["Our DFT code, r²SCAN single point with Bader charges (16 atoms, 7×7×7 k-mesh, spin-polarised): 45 s on 16 vCPUs (AMD EPYC)."]}}